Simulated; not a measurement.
{"formula": "LaCo2Si", "space_group": "P6_3/mmc", "property": "optical response and colour of a metal", "method": {"name": "r²SCAN", "program": "dft", "known_error": "In our tests on 21 metals, its reflectance near 633 nm missed the measured one by 4 percentage points in the median, but by 19 to 28 in copper, TiN and AuAl₂, and in an earlier test by 38 in VN."}, "notes": ["The spectrum is that of independent particles, without local fields or spin–orbit coupling. The free electrons' damping isn't calculated, but taken as 0.1 eV. The transitions between bands are smeared by 0.1 eV, and their lifetimes, which would smooth peaks and dips, are left out.", "A reflectance is a flat surface's at normal incidence, and the colour is that of its mirror reflection in daylight. They and ε are means over polarisations. The film is free-standing and has that mean ε, and the sunlight is AM1.5G. The sphere is far smaller than the wavelength, and a value for a range is a mean over photon energy.", "These are the figures of the magnetic order that is given, and can change much with that order. The plasma energy and colour can be far off if the moments are false. r²SCAN misplaces the f levels of La, so the transitions from or to them are unreliable.", "The lowest plasmon is taken as the first energy at which ε₁ rises through zero with an ε₂ under 2, or under 5 if that zero is sharp. The strongest peak of energy loss can lie far higher. Over 8 eV ε₁ often grazes zero, so the plasmon can be many eV wide, and another zero could have counted. Its energy hasn't been tested against measurement.", "The remaining notes are on the crystal's structure and ground state.", "r²SCAN puts the magnetic metals Cr, Fe and Co too low in energy beside many of their compounds, so one that has been made can seem unstable, most of all where that element is among its competing phases.", "r²SCAN can give a metal moments that are too large, or that the real one lacks, and can choose the wrong order."], "values": {"unscreened_plasma_energy_of_free_electrons_eV": 4.15, "least_unscreened_plasma_energy_over_polarisations_eV": 3.88, "polarisation_of_plasmon_and_onset": "none, as they are those of the mean ε", "lowest_plasmon_eV": 13.78, "interband_onset_eV": null, "reflectance_percent": {"450 nm": 47, "550 nm": 51, "633 nm": 57, "650 nm": 56}, "permittivity_at_633_nm": {"ε1": -3.2, "ε2": 18}, "interband_ε2": {"0.5 eV": 49, "0.75 eV": 36, "1 eV": 24, "1.25 eV": 22, "1.5 eV": 22, "2 eV": 17, "3 eV": 10, "5 eV": 6.3}, "plasmonic_quality_−ε1/ε2_at_633_nm": 0.18, "colour_CIELAB": {"L*": 78, "a*": 3, "b*": 6, "C*": 7}, "sunlight_absorbed_by_an_opaque_piece_percent": 43, "daylight_through_a_10_nm_film_percent": 32, "width_of_hyperbolic_range_eV": 0.0, "absorption_of_a_small_sphere_in_water_um2_per_um3": {"400 to 700 nm": 20, "700 to 1350 nm": 6.4}, "mean_interband_ε2_from_800_to_2500_nm": 28}, "structure": {"cell": {"a": 4.072, "c": 10.32}, "sites": [["La", "2c", "1/3", "2/3", 0.25], ["Co", "4f", "1/3", "2/3", 0.5208], ["Si", "2a", 0, 0, 0]], "relaxed_in": "r²SCAN", "starting_structure": "a calculated one from the Alexandria database"}, "ground_state": {"method": "r²SCAN", "program": "dft", "energy_above_hull_meV_per_atom": 102, "magnetic_order": "ferromagnetic"}, "notes_on_the_results": {"notes": ["The free electrons' plasma energy is 4.15 eV (4.3 across c and 3.9 along c). The mean ε₁ first rises through zero at 3.39 eV, but with an ε₂ of 8.6 that is too damped to count as a plasmon. The lowest zero that is sharp, or has little loss, is the plasmon at 13.78 eV.", "The mean ε₂ of the transitions between bands is already over 1 at 0.3 eV, the lowest energy that is looked at, so no onset is given. A clear window, in which it stays under 1 just above the plasmon, is looked for only where the plasmon lies under 5 eV.", "At 633 nm, by axis, ε is −7.3 + 18i across c and 4.9 + 19i along c. Depending on the polarisation, it reflects 61% across c and 49% along c, a contrast of 12 points.", "The absorption of a small sphere of it in water has no strong, clear peak between 0.5 and 5 eV, but rises to 59 μm² per μm³ by 5 eV. The sphere's plasmon needs ε₁ near −3.5 and a small ε₂.", "From 1.15 eV to 3.12 eV, ε₁ is negative for one polarisation and positive for another, and that is the widest of several such stretches. But to count as hyperbolic it has to be larger in size than ε₂ in both, and no such range is 0.05 eV wide. Within that stretch it comes nearest at 1.72 eV, where ε is −8.3 + 20i across c and 6.2 + 12i along c."]}, "run_times": {"this_property": ["r²SCAN single point with independent-particle optics (8 atoms, 720 k-points, 141 bands, k·p interpolation between the k-points, spin-polarised): 5.3 min on 4 vCPUs (Intel Xeon)."]}}